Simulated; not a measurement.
{"formula": "Y2In3PaTe6", "space_group": "C2/m", "property": "magnetic ground state among collinear orders", "method": {"name": "r²SCAN+rVV10", "program": "dft", "known_error": "On compounds of Ce, Yb and the actinides in our tests, it told rightly whether a magnet has a net moment or is an antiferromagnet in 29 of 41, and gave moments to 30 of 43 that have no magnetic order. Its competing phases and elements may have used any of our builds. Put on one zero, their energies agreed within 0.13 meV per atom in nine of ten, but about one magnetic run in fifty ended in another state."}, "notes": ["The moments are spins alone, and a site's is that within a sphere whose radius is about 0.4 of its atom's shortest bond.", "The values with spin–orbit coupling rest on a further run, with no atom moved and the spins started along c. All the others leave it out.", "Few compounds of Pa have been made, so a missing competing phase is likelier than usual.", "A partly filled 5f shell has several states in r²SCAN, and a calculation can end in one that is up to 0.1 eV per atom above the lowest, with another gap and another ranking of the magnetic orders. In our tests, r²SCAN's volumes for metals with moments on uranium, plutonium or americium ran from 6% too small to 15% too large.", "DFT can miss strong correlation in the 5f bands of protactinium, so the real states at the Fermi level may be quite different.", "r²SCAN+rVV10 can give a metal moments that are too large, or that the real one lacks, and can choose the wrong order."], "caution": "Some of these results are doubtful; see the notes after them.", "structure": {"cell": {"a": 7.551, "b": 13.168, "c": 8.491, "beta": 107.55}, "sites": [["Y", "4g", 0, 0.165, 0], ["In", "2c", 0, 0, 0.5], ["In", "4h", 0, 0.3344, 0.5], ["Pa", "2b", 0, 0.5, 0], ["Te", "4i", 0.2382, 0, 0.2249], ["Te", "8j", 0.2425, 0.3312, 0.2236]], "relaxed_in": "r²SCAN+rVV10", "starting_structure": "a calculated one from the Alexandria database"}, "values": {"magnetic_order": "antiferromagnetic", "kind_of_order_is_decided_in_this_method": false, "net_moment_μB_per_formula_unit": 0.0, "site_moments_μB": {"Y": [0.08, -0.08], "Pa": [1.42, -1.42]}, "with_spin_orbit": {"sizes_of_spin_moments_μB": {"Pa": 1.27}}, "without_it_on_the_same_k_points": {"sizes_of_spin_moments_μB": {"Pa": 1.43}}, "list_of_orders": [{"order": "the ground state's order (spins opposed in none of the Pa–Pa pairs at 7.55 Å, none at 7.59 Å and all at 8.49 Å)", "energy_meV_per_magnetic_atom": -1.1}, {"order": "parallel spins", "energy_meV_per_magnetic_atom": 0}, {"order": "spins opposed in all of the Pa–Pa pairs at 7.55 Å, half at 7.59 Å and all at 8.49 Å", "energy_meV_per_magnetic_atom": 12.2}, {"order": "spins opposed in all of the Pa–Pa pairs at 7.55 Å, half at 7.59 Å and none at 8.49 Å", "energy_meV_per_magnetic_atom": 12.9}]}, "ground_state": {"method": "r²SCAN+rVV10", "program": "dft", "energy_above_hull_meV_per_atom": 79}, "notes_on_the_results": {"notes": ["By their coarse meshes of k-points, the list's energies can be several meV off.", "The moments on protactinium are the spins alone, without the orbital moment, which opposes the spin and is usually as large or larger. The real moments on protactinium, and their order, may be quite different, and in many such metals they vanish.", "The magnetic order is undecided, since the lowest states are too close to rank with confidence. One of them has a net moment of 2.0 μB per formula unit, and the values are for another. Spins are parallel out to 7.59 Å, and opposed in all of the Pa–Pa pairs at 8.49 Å and in all at 9.51 Å. The spins form alternating (001) layers, 8.1 Å apart. With its spins parallel, the net moment is 2.00 μB per formula unit, which counts the spin outside the spheres too.", "This is the lowest state found from eight collinear starts. The list's distances and energies, per Pa, are from rougher runs with fewer k-points, on the structure relaxed from parallel spins. With the full k-points, and relaxed only where that promised a gain, this state lies 1.1 meV per Pa below parallel spins. Relaxing this order promised next to no gain, so its structure is the one to which the parallel start relaxed. The list leaves out further states, from +13.7 up.", "Spin–orbit coupling takes the ground state's density of states at the Fermi level from 0.26 to 0.33 per eV per atom."]}}